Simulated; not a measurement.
{"formula": "MgZr2O5", "space_group": "Cmcm", "property": "infrared spectrum", "method": {"name": "r²SCAN, from the harmonic vibrations at Γ and the Born charges", "program": "dft", "known_error": "In our tests of r²SCAN on 200 measured infrared and Raman lines of 41 crystals, half of the frequencies were within 1.6% and nine in ten within 7%, soft ones worst, but no intensity was compared with a measurement."}, "notes": ["By symmetry, the optical modes are 8Ag + 5B1g + 3B2g + 8B3g, seen in Raman spectra alone; 7B1u + 7B2u + 4B3u, seen in infrared spectra alone; and 3Au, seen in neither.", "Only a few kinds of bond are examined in naming a mode's motion, so it may also stretch others.", "The lines are at their harmonic, transverse frequencies. Stability away from Γ wasn't calculated. Intensities are areas, averaged over directions and for a mole of the formula as it's written. A relative one has the largest as 100, and is null where symmetry forbids the line. Brackets give the direction of the field that is absorbed. Only the main shares of the kinetic energy are given.", "The remaining notes are on the crystal's structure and ground state.", "The gap in r²SCAN is typically 20 to 30% too narrow, by our tests."], "structure": {"cell": {"a": 3.975, "b": 10.375, "c": 10.458}, "sites": [["Mg", "4c", 0, 0.185, 0.25], ["Zr", "8f", 0, 0.1369, 0.5691], ["O", "4c", 0, 0.769, 0.25], ["O", "8f", 0, 0.0486, 0.1138], ["O", "8f", 0, 0.3048, 0.069]], "relaxed_in": "r²SCAN", "starting_structure": "a calculated one from the Open Quantum Materials Database"}, "values": {"infrared_active_lines": 18, "strongest_line_cm-1": 535, "its_intensity_km_per_mol": 1579, "total_intensity_km_per_mol": 8363, "highest_polar_longitudinal_frequency_cm-1": 807, "lines": [{"frequency_cm-1": 83, "symmetry": "B1u (∥ c)", "relative_intensity": 0, "raman_active": false, "kinetic_energy": "Zr 72%, O 26%"}, {"frequency_cm-1": 97, "symmetry": "Au", "relative_intensity": null, "raman_active": false, "kinetic_energy": "Zr 80%, O 20%"}, {"frequency_cm-1": 138, "symmetry": "B1g", "relative_intensity": null, "raman_active": true, "kinetic_energy": "Zr 42%, O 35%, Mg 23%"}, {"frequency_cm-1": 139, "symmetry": "B2g", "relative_intensity": null, "raman_active": true, "kinetic_energy": "O 99%"}, {"frequency_cm-1": 166, "symmetry": "B2u (∥ b)", "relative_intensity": 0, "raman_active": false, "kinetic_energy": "Zr 68%, O 31%"}, {"frequency_cm-1": 169, "symmetry": "B2g", "relative_intensity": null, "raman_active": true, "kinetic_energy": "Zr 96%"}, {"frequency_cm-1": 170, "symmetry": "B1g", "relative_intensity": null, "raman_active": true, "kinetic_energy": "O 59%, Zr 40%"}, {"frequency_cm-1": 172, "symmetry": "B3g", "relative_intensity": null, "raman_active": true, "kinetic_energy": "Zr 90%"}, {"frequency_cm-1": 191, "symmetry": "Ag", "relative_intensity": null, "raman_active": true, "kinetic_energy": "Zr 43%, Mg 33%, O 24%"}, {"frequency_cm-1": 219, "symmetry": "B3u (∥ a)", "relative_intensity": 0, "raman_active": false, "kinetic_energy": "Mg 67%, Zr 20%"}, {"frequency_cm-1": 229, "symmetry": "Ag", "relative_intensity": null, "raman_active": true, "kinetic_energy": "Zr 95%"}, {"frequency_cm-1": 236, "symmetry": "Au", "relative_intensity": null, "raman_active": false, "kinetic_energy": "O 89%"}, {"frequency_cm-1": 236, "symmetry": "B1g", "relative_intensity": null, "raman_active": true, "kinetic_energy": "Mg 73%"}, {"frequency_cm-1": 249, "symmetry": "B3g", "relative_intensity": null, "raman_active": true, "kinetic_energy": "Zr 54%, O 45%"}, {"frequency_cm-1": 262, "symmetry": "B3u (∥ a)", "relative_intensity": 12, "raman_active": false, "kinetic_energy": "O 78%, Mg 20%"}, {"frequency_cm-1": 262, "symmetry": "B1u (∥ c)", "relative_intensity": 51, "raman_active": false, "kinetic_energy": "O 73%, Mg 21%", "motion": "stretches Mg–O"}, {"frequency_cm-1": 299, "symmetry": "Ag", "relative_intensity": null, "raman_active": true, "kinetic_energy": "O 75%, Mg 22%", "motion": "stretches Mg–O"}, {"frequency_cm-1": 301, "symmetry": "B2u (∥ b)", "relative_intensity": 0, "raman_active": false, "kinetic_energy": "Mg 47%, O 40%", "motion": "stretches Mg–O"}, {"frequency_cm-1": 308, "symmetry": "B1u (∥ c)", "relative_intensity": 28, "raman_active": false, "kinetic_energy": "O 74%, Zr 24%", "motion": "stretches Zr–O"}, {"frequency_cm-1": 310, "symmetry": "B3g", "relative_intensity": null, "raman_active": true, "kinetic_energy": "Mg 61%, O 34%"}, {"frequency_cm-1": 331, "symmetry": "B2u (∥ b)", "relative_intensity": 66, "raman_active": false, "kinetic_energy": "O 86%", "motion": "stretches Zr–O"}, {"frequency_cm-1": 343, "symmetry": "B3u (∥ a)", "relative_intensity": 77, "raman_active": false, "kinetic_energy": "O 88%", "motion": "stretches Mg–O"}, {"frequency_cm-1": 354, "symmetry": "B1g", "relative_intensity": null, "raman_active": true, "kinetic_energy": "O 93%", "motion": "stretches Mg–O"}, {"frequency_cm-1": 355, "symmetry": "B1u (∥ c)", "relative_intensity": 5, "raman_active": false, "kinetic_energy": "Mg 55%, Zr 23%, O 22%"}, {"frequency_cm-1": 355, "symmetry": "B3g", "relative_intensity": null, "raman_active": true, "kinetic_energy": "O 48%, Zr 27%, Mg 25%", "motion": "stretches Mg–O"}, {"frequency_cm-1": 359, "symmetry": "Ag", "relative_intensity": null, "raman_active": true, "kinetic_energy": "O 85%"}, {"frequency_cm-1": 365, "symmetry": "B2u (∥ b)", "relative_intensity": 31, "raman_active": false, "kinetic_energy": "O 59%, Mg 41%"}, {"frequency_cm-1": 408, "symmetry": "B2u (∥ b)", "relative_intensity": 40, "raman_active": false, "kinetic_energy": "O 78%, Zr 22%"}, {"frequency_cm-1": 411, "symmetry": "Ag", "relative_intensity": null, "raman_active": true, "kinetic_energy": "Zr 38%, O 32%, Mg 29%"}, {"frequency_cm-1": 428, "symmetry": "B3g", "relative_intensity": null, "raman_active": true, "kinetic_energy": "O 89%", "motion": "stretches Zr–O"}, {"frequency_cm-1": 453, "symmetry": "B1u (∥ c)", "relative_intensity": 65, "raman_active": false, "kinetic_energy": "O 84%", "motion": "stretches Zr–O"}, {"frequency_cm-1": 458, "symmetry": "Ag", "relative_intensity": null, "raman_active": true, "kinetic_energy": "O 83%, Zr 17%", "motion": "stretches Zr–O"}, {"frequency_cm-1": 459, "symmetry": "B3g", "relative_intensity": null, "raman_active": true, "kinetic_energy": "O 94%", "motion": "stretches Zr–O"}, {"frequency_cm-1": 492, "symmetry": "Ag", "relative_intensity": null, "raman_active": true, "kinetic_energy": "O 99%", "motion": "stretches Zr–O"}, {"frequency_cm-1": 513, "symmetry": "Au", "relative_intensity": null, "raman_active": false, "kinetic_energy": "O 91%", "motion": "stretches Zr–O"}, {"frequency_cm-1": 535, "symmetry": "B3u (∥ a)", "relative_intensity": 100, "raman_active": false, "kinetic_energy": "O 94%", "motion": "stretches Zr–O"}, {"frequency_cm-1": 561, "symmetry": "B1u (∥ c)", "relative_intensity": 2, "raman_active": false, "kinetic_energy": "O 97%", "motion": "stretches Zr–O"}, {"frequency_cm-1": 602, "symmetry": "B2g", "relative_intensity": null, "raman_active": true, "kinetic_energy": "O 97%", "motion": "stretches Zr–O"}, {"frequency_cm-1": 613, "symmetry": "B1g", "relative_intensity": null, "raman_active": true, "kinetic_energy": "O 97%", "motion": "stretches Zr–O"}, {"frequency_cm-1": 620, "symmetry": "B2u (∥ b)", "relative_intensity": 0, "raman_active": false, "kinetic_energy": "O 84%, Zr 15%", "motion": "stretches Zr–O"}, {"frequency_cm-1": 622, "symmetry": "B3g", "relative_intensity": null, "raman_active": true, "kinetic_energy": "O 93%", "motion": "stretches Zr–O"}, {"frequency_cm-1": 676, "symmetry": "B1u (∥ c)", "relative_intensity": 6, "raman_active": false, "kinetic_energy": "O 96%", "motion": "stretches Zr–O"}, {"frequency_cm-1": 690, "symmetry": "B2u (∥ b)", "relative_intensity": 45, "raman_active": false, "kinetic_energy": "O 94%", "motion": "stretches Zr–O and Mg–O"}, {"frequency_cm-1": 713, "symmetry": "Ag", "relative_intensity": null, "raman_active": true, "kinetic_energy": "O 96%", "motion": "stretches Zr–O and Mg–O"}, {"frequency_cm-1": 728, "symmetry": "B3g", "relative_intensity": null, "raman_active": true, "kinetic_energy": "O 89%", "motion": "stretches Zr–O and Mg–O"}]}, "ground_state": {"method": "r²SCAN", "program": "dft", "energy_above_hull_meV_per_atom": 54, "magnetic_order": "none"}, "notes_on_the_results": {"notes": ["The Born charges, as means over directions and each element's atoms, are 2.19 for Mg, 4.90 for Zr and −2.40 for O. A line's dipole needn't follow from the mean Born charges, since their principal values run from −4.02 to −1.01 for O."]}, "run_times": {"this_property": ["r²SCAN DFPT Γ-point phonons, permittivity and Born charges with their ground state (16 atoms, 48 k-points, further k-points of its own for the field's response): 83 s on 16 vCPUs (Intel Xeon)."]}}